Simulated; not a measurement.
{"formula": "Cs3Sr2PaS6", "space_group": "C2/m", "property": "band gap", "method": {"name": "HSE06, without phonons or spin–orbit coupling, but for the values that name the coupling", "program": "dft", "known_error": "In our three tests on gaps that end in an empty f level, HSE06 without spin–orbit coupling lay 0 to 1.1 eV above the measured optical gap."}, "notes": ["The change that spin–orbit coupling makes to the gap is from HSE06 made self-consistent with it.", "Coordinates of k are in the reciprocal axes of the conventional cell.", "The remaining notes are on the crystal's structure and ground state.", "Few compounds of Pa have been made, so a missing competing phase is likelier than usual."], "values": {"band_gap_eV": 3.45, "gap_type": "direct", "valence_top_at": "zone-boundary point k = (0, 1, 0.5)", "conduction_bottom_at": "zone-boundary point k = (0, 1, 0.5)", "least_direct_gap_eV": 3.45, "band_gap_with_spin_orbit_eV": 3.34, "least_direct_gap_with_spin_orbit_eV": 3.34}, "structure": {"cell": {"a": 7.394, "b": 12.775, "c": 8.352, "beta": 107}, "sites": [["Cs", "2a", 0, 0, 0], ["Cs", "4g", 0, 0.3244, 0], ["Sr", "4h", 0, 0.1658, 0.5], ["Pa", "2d", 0, 0.5, 0.5], ["S", "4i", 0.2648, 0, 0.6915], ["S", "8j", 0.2124, 0.3498, 0.6869]], "relaxed_in": "r²SCAN+rVV10", "starting_structure": "a calculated one from the Alexandria database"}, "ground_state": {"method": "r²SCAN+rVV10", "program": "dft", "energy_above_hull_meV_per_atom": 0, "band_gap_eV": 2.39, "band_gap_with_spin_orbit_eV": 2.26, "magnetic_order": "none"}, "notes_on_the_results": {"notes": ["The valence bands are as high at a point near k = (0.09, 1, 0.35), to within 0.01 eV."]}, "run_times": {"this_property": ["HSE06 single point with band energies, 2 runs (12 atoms): 67 s (12 k-points, bands at 3 k-points) and 2.5 min (3×3×3 k-mesh, bands at 9 k-points) on 16 vCPUs (Intel Xeon).", "HSE06+SOC single point with band energies (12 atoms, 12 k-points, bands at 3 k-points): 8.1 min on 16 vCPUs (Intel Xeon).", "Together these used 3.1 vCPU-hours."]}}